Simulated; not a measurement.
{"series": "Hg on In in InAs", "what_changes": "the dopant's concentration, and with it the shape of its ordered array", "about": "These values are gathered from the members' own records, and the series may have further members that aren't given here. A pair of members is compared in the methods that have both. The methods disagree on it if two put it in opposite orders, each by more than any stated margin, and it's otherwise too close to tell if one is within that margin. Signs are counted likewise. A percentage is null where the mean size is within the margin. Agreement between methods doesn't show that they're right.", "quantities": [{"quantity": "free electrons for each dopant, with holes negative", "methods_and_checks": ["Plane-wave PAW calculations in VASP 6.6.1 (our patched build) of ordered supercells with the undoped lattice, on r²SCAN's structures (with rVV10 in a layered host), with no spin–orbit coupling. Our own script unfolds their bands onto the host's."], "members": [{"member": "1.56% of the In sites (2.8×10²⁰ cm⁻³)", "r²SCAN": -1.0, "TASK": -1.0, "LAK": -1.0}, {"member": "3.12% of the In sites (5.6×10²⁰ cm⁻³)", "HSE06": -1.0, "r²SCAN": -1.0, "TASK": -1.0, "LAK": -1.0}, {"member": "6.25% of the In sites (1.1×10²¹ cm⁻³)", "HSE06": -1.0, "r²SCAN": -1.0, "TASK": -1.0, "LAK": -1.0}], "agreement": {"margin": 0.15, "all methods": {"on_each_member's_sign": {"agree": 3, "disagree": 0}, "on_each_pair's_order": {"agree": 0, "disagree": 0, "too_close_to_tell": 3}}, "TASK against r²SCAN": {"on_each_member's_sign": {"agree": 3, "disagree": 0}, "on_each_pair's_order": {"agree": 0, "disagree": 0, "too_close_to_tell": 3}, "mean_difference": 0.0, "mean_absolute_difference_as_percent_of_the_mean_size": 0.0, "mean_absolute_difference_in_changes_between_members_as_percent_of_their_mean_size": null}, "LAK against r²SCAN": {"on_each_member's_sign": {"agree": 3, "disagree": 0}, "on_each_pair's_order": {"agree": 0, "disagree": 0, "too_close_to_tell": 3}, "mean_difference": 0.0, "mean_absolute_difference_as_percent_of_the_mean_size": 0.0, "mean_absolute_difference_in_changes_between_members_as_percent_of_their_mean_size": null}, "HSE06 against r²SCAN": {"on_each_member's_sign": {"agree": 2, "disagree": 0}, "on_each_pair's_order": {"agree": 0, "disagree": 0, "too_close_to_tell": 1}, "mean_difference": 0.0, "mean_absolute_difference_as_percent_of_the_mean_size": 0.0, "mean_absolute_difference_in_changes_between_members_as_percent_of_their_mean_size": null}}}, {"quantity": "the change in the gap between the host's band edges, at the undoped lattice, in eV", "methods_and_checks": ["Plane-wave PAW calculations in VASP 6.6.1 (our patched build) of ordered supercells with the undoped lattice, on r²SCAN's structures (with rVV10 in a layered host), with no spin–orbit coupling. Our own script unfolds their bands onto the host's. None of these functionals has the carriers' dynamical screening, which narrows a real doped crystal's gap, and only the hybrid has part of their exchange. The gap's narrowing by carriers missed our check: for Si in β-Ga₂O₃ and Zn in GaAs, HSE06 gave only about 12% of that inferred from measurements, and the meta-GGAs about 5%. For 11 isovalent dopants in tetrahedral hosts and In₂O₃, HSE06's change of gap, with the lattice free, always had the measured sign, and a median error of 0.02 eV, or 18% (15 to 34% in the meta-GGAs). It missed our check on the differences between one host's dopants. The array's shape matters. For 147 dopants in two shapes of cell, scaled to one concentration, r²SCAN's change of gap differed by a median of 0.012 eV (28% of it), and for one in ten by over 0.04 eV, or more than its own size. The edges are the host's own, at Γ and at Γ, and each is the mean of any states that the dopant splits, at one k-point of the cell. Its own states, a split-off one or another valley may lie further into the gap."], "members": [{"member": "1.56% of the In sites (2.8×10²⁰ cm⁻³)", "r²SCAN": -0.047, "TASK": -0.058, "LAK": -0.062}, {"member": "3.12% of the In sites (5.6×10²⁰ cm⁻³)", "HSE06": -0.081, "r²SCAN": -0.065, "TASK": -0.081, "LAK": -0.087}, {"member": "6.25% of the In sites (1.1×10²¹ cm⁻³)", "HSE06": -0.123, "r²SCAN": -0.105, "TASK": -0.132, "LAK": -0.142}], "agreement": {"margin": 0.01, "all methods": {"on_each_member's_sign": {"agree": 3, "disagree": 0}, "on_each_pair's_order": {"agree": 3, "disagree": 0}}, "TASK against r²SCAN": {"on_each_member's_sign": {"agree": 3, "disagree": 0}, "on_each_pair's_order": {"agree": 3, "disagree": 0}, "mean_difference": -0.018, "mean_absolute_difference_as_percent_of_the_mean_size": 24.9, "mean_absolute_difference_in_changes_between_members_as_percent_of_their_mean_size": 27.6}, "LAK against r²SCAN": {"on_each_member's_sign": {"agree": 3, "disagree": 0}, "on_each_pair's_order": {"agree": 3, "disagree": 0}, "mean_difference": -0.0247, "mean_absolute_difference_as_percent_of_the_mean_size": 34.1, "mean_absolute_difference_in_changes_between_members_as_percent_of_their_mean_size": 37.9}, "HSE06 against r²SCAN": {"on_each_member's_sign": {"agree": 2, "disagree": 0}, "on_each_pair's_order": {"agree": 1, "disagree": 0}, "mean_difference": -0.017, "mean_absolute_difference_as_percent_of_the_mean_size": 20.0, "mean_absolute_difference_in_changes_between_members_as_percent_of_their_mean_size": 5.0}}}, {"quantity": "the change in the gap once the lattice is free, in eV", "methods_and_checks": ["Plane-wave PAW calculations in VASP 6.6.1 (our patched build) of ordered supercells with the undoped lattice, on r²SCAN's structures (with rVV10 in a layered host), with no spin–orbit coupling. Our own script unfolds their bands onto the host's. None of these functionals has the carriers' dynamical screening, which narrows a real doped crystal's gap, and only the hybrid has part of their exchange. The gap's narrowing by carriers missed our check: for Si in β-Ga₂O₃ and Zn in GaAs, HSE06 gave only about 12% of that inferred from measurements, and the meta-GGAs about 5%. For 11 isovalent dopants in tetrahedral hosts and In₂O₃, HSE06's change of gap, with the lattice free, always had the measured sign, and a median error of 0.02 eV, or 18% (15 to 34% in the meta-GGAs). It missed our check on the differences between one host's dopants. The array's shape matters. For 147 dopants in two shapes of cell, scaled to one concentration, r²SCAN's change of gap differed by a median of 0.012 eV (28% of it), and for one in ten by over 0.04 eV, or more than its own size. The edges are the host's own, at Γ and at Γ, and each is the mean of any states that the dopant splits, at one k-point of the cell. Its own states, a split-off one or another valley may lie further into the gap. To that is added the undoped host's change of gap, in r²SCAN, under the strain that would free the doped cell."], "members": [{"member": "1.56% of the In sites (2.8×10²⁰ cm⁻³)", "r²SCAN": -0.046, "TASK": -0.056, "LAK": -0.061}, {"member": "3.12% of the In sites (5.6×10²⁰ cm⁻³)", "HSE06": -0.078, "r²SCAN": -0.063, "TASK": -0.078, "LAK": -0.084}, {"member": "6.25% of the In sites (1.1×10²¹ cm⁻³)", "HSE06": -0.117, "r²SCAN": -0.1, "TASK": -0.127, "LAK": -0.136}], "agreement": {"margin": 0.01, "all methods": {"on_each_member's_sign": {"agree": 3, "disagree": 0}, "on_each_pair's_order": {"agree": 3, "disagree": 0}}, "TASK against r²SCAN": {"on_each_member's_sign": {"agree": 3, "disagree": 0}, "on_each_pair's_order": {"agree": 3, "disagree": 0}, "mean_difference": -0.0173, "mean_absolute_difference_as_percent_of_the_mean_size": 24.9, "mean_absolute_difference_in_changes_between_members_as_percent_of_their_mean_size": 31.5}, "LAK against r²SCAN": {"on_each_member's_sign": {"agree": 3, "disagree": 0}, "on_each_pair's_order": {"agree": 3, "disagree": 0}, "mean_difference": -0.024, "mean_absolute_difference_as_percent_of_the_mean_size": 34.4, "mean_absolute_difference_in_changes_between_members_as_percent_of_their_mean_size": 38.9}, "HSE06 against r²SCAN": {"on_each_member's_sign": {"agree": 2, "disagree": 0}, "on_each_pair's_order": {"agree": 1, "disagree": 0}, "mean_difference": -0.016, "mean_absolute_difference_as_percent_of_the_mean_size": 19.6, "mean_absolute_difference_in_changes_between_members_as_percent_of_their_mean_size": 5.4}}}, {"quantity": "the Fermi level's depth into the valence band, in eV", "methods_and_checks": ["Plane-wave PAW calculations in VASP 6.6.1 (our patched build) of ordered supercells with the undoped lattice, on r²SCAN's structures (with rVV10 in a layered host), with no spin–orbit coupling. Our own script unfolds their bands onto the host's. The rise of the absorption edge, or of the Fermi level over the valence edge, missed our check: for 10 donors in oxides and GaN, HSE06's was always above the measured one, by a median of 0.24 eV, or 82%, and the meta-GGAs' by 0.23 to 0.29 eV. It had the right order in 39 of the 41 pairs of one lab's samples that differ by over 0.05 eV. Between two shapes of cell, for 120 donors and acceptors in r²SCAN, the dopant's effect on the Fermi level differed by a median of 0.006 eV (2% of its depth), and for one in ten by over 0.04 eV (9%). Its effect on the mass differed by under 4% of the mass for nine in ten."], "members": [{"member": "1.56% of the In sites (2.8×10²⁰ cm⁻³)", "r²SCAN": 0.111, "TASK": 0.114, "LAK": 0.106}, {"member": "3.12% of the In sites (5.6×10²⁰ cm⁻³)", "HSE06": 0.183, "r²SCAN": 0.171, "TASK": 0.175, "LAK": 0.161}, {"member": "6.25% of the In sites (1.1×10²¹ cm⁻³)", "HSE06": 0.273, "r²SCAN": 0.256, "TASK": 0.261, "LAK": 0.241}], "agreement": {"margin": 0.03, "all methods": {"on_each_member's_sign": {"agree": 3, "disagree": 0}, "on_each_pair's_order": {"agree": 3, "disagree": 0}}, "TASK against r²SCAN": {"on_each_member's_sign": {"agree": 3, "disagree": 0}, "on_each_pair's_order": {"agree": 3, "disagree": 0}, "mean_difference": 0.004, "mean_absolute_difference_as_percent_of_the_mean_size": 2.2, "mean_absolute_difference_in_changes_between_members_as_percent_of_their_mean_size": 1.4}, "LAK against r²SCAN": {"on_each_member's_sign": {"agree": 3, "disagree": 0}, "on_each_pair's_order": {"agree": 3, "disagree": 0}, "mean_difference": -0.01, "mean_absolute_difference_as_percent_of_the_mean_size": 5.6, "mean_absolute_difference_in_changes_between_members_as_percent_of_their_mean_size": 6.9}, "HSE06 against r²SCAN": {"on_each_member's_sign": {"agree": 2, "disagree": 0}, "on_each_pair's_order": {"agree": 1, "disagree": 0}, "mean_difference": 0.0145, "mean_absolute_difference_as_percent_of_the_mean_size": 6.8, "mean_absolute_difference_in_changes_between_members_as_percent_of_their_mean_size": 5.9}}}, {"quantity": "the holes' optical mass, in free electron masses", "methods_and_checks": ["Plane-wave PAW calculations in VASP 6.6.1 (our patched build) of ordered supercells with the undoped lattice, on r²SCAN's structures (with rVV10 in a layered host), with no spin–orbit coupling. Our own script unfolds their bands onto the host's. The masses missed our check against measured plasma energies: for 10 pairs of host and dopant, HSE06's median error was 32%, and the meta-GGAs' 19 to 34%. In HSE06, Mo in In₂O₃ got no mass, and counts as a miss. P in Ge was within 1%, Sn in In₂O₃ about 10% too light, C in GaAs 45% too heavy, and Nb in SrTiO₃ 65% too light. Two labs' masses for Al in ZnO themselves differ by a factor of 1.8. Between two shapes of cell, for 120 donors and acceptors in r²SCAN, the dopant's effect on the Fermi level differed by a median of 0.006 eV (2% of its depth), and for one in ten by over 0.04 eV (9%). Its effect on the mass differed by under 4% of the mass for nine in ten."], "members": [{"member": "1.56% of the In sites (2.8×10²⁰ cm⁻³)", "r²SCAN": 0.474, "TASK": 0.463, "LAK": 0.5}, {"member": "3.12% of the In sites (5.6×10²⁰ cm⁻³)", "HSE06": 0.437, "r²SCAN": 0.462, "TASK": 0.452, "LAK": 0.481}, {"member": "6.25% of the In sites (1.1×10²¹ cm⁻³)", "HSE06": 0.459, "r²SCAN": 0.484, "TASK": 0.472, "LAK": 0.502}], "agreement": {"margin": 0.04, "all methods": {"on_each_member's_sign": {"agree": 3, "disagree": 0}, "on_each_pair's_order": {"agree": 0, "disagree": 0, "too_close_to_tell": 3}}, "TASK against r²SCAN": {"on_each_member's_sign": {"agree": 3, "disagree": 0}, "on_each_pair's_order": {"agree": 0, "disagree": 0, "too_close_to_tell": 3}, "mean_difference": -0.011, "mean_absolute_difference_as_percent_of_the_mean_size": 2.3, "mean_absolute_difference_in_changes_between_members_as_percent_of_their_mean_size": null}, "LAK against r²SCAN": {"on_each_member's_sign": {"agree": 3, "disagree": 0}, "on_each_pair's_order": {"agree": 0, "disagree": 0, "too_close_to_tell": 3}, "mean_difference": 0.021, "mean_absolute_difference_as_percent_of_the_mean_size": 4.4, "mean_absolute_difference_in_changes_between_members_as_percent_of_their_mean_size": null}, "HSE06 against r²SCAN": {"on_each_member's_sign": {"agree": 2, "disagree": 0}, "on_each_pair's_order": {"agree": 0, "disagree": 0, "too_close_to_tell": 1}, "mean_difference": -0.025, "mean_absolute_difference_as_percent_of_the_mean_size": 5.3, "mean_absolute_difference_in_changes_between_members_as_percent_of_their_mean_size": null}}}, {"quantity": "the holes' optical mass over that of the undoped host's rigid bands with as many, less one, in %", "methods_and_checks": ["Plane-wave PAW calculations in VASP 6.6.1 (our patched build) of ordered supercells with the undoped lattice, on r²SCAN's structures (with rVV10 in a layered host), with no spin–orbit coupling. Our own script unfolds their bands onto the host's. Between two shapes of cell, for 120 donors and acceptors in r²SCAN, the dopant's effect on the Fermi level differed by a median of 0.006 eV (2% of its depth), and for one in ten by over 0.04 eV (9%). Its effect on the mass differed by under 4% of the mass for nine in ten."], "members": [{"member": "1.56% of the In sites (2.8×10²⁰ cm⁻³)", "r²SCAN": 4.0, "TASK": 5.0, "LAK": 6.0}, {"member": "3.12% of the In sites (5.6×10²⁰ cm⁻³)", "HSE06": -1.0, "r²SCAN": 0.0, "TASK": 0.0, "LAK": 0.0}, {"member": "6.25% of the In sites (1.1×10²¹ cm⁻³)", "HSE06": -2.0, "r²SCAN": -1.0, "TASK": -1.0, "LAK": -1.0}], "agreement": {"margin": 8.0, "all methods": {"on_each_member's_sign": {"agree": 0, "disagree": 0, "too_close_to_tell": 3}, "on_each_pair's_order": {"agree": 0, "disagree": 0, "too_close_to_tell": 3}}, "TASK against r²SCAN": {"on_each_member's_sign": {"agree": 0, "disagree": 0, "too_close_to_tell": 3}, "on_each_pair's_order": {"agree": 0, "disagree": 0, "too_close_to_tell": 3}, "mean_difference": 0.333, "mean_absolute_difference_as_percent_of_the_mean_size": null, "mean_absolute_difference_in_changes_between_members_as_percent_of_their_mean_size": null}, "LAK against r²SCAN": {"on_each_member's_sign": {"agree": 0, "disagree": 0, "too_close_to_tell": 3}, "on_each_pair's_order": {"agree": 0, "disagree": 0, "too_close_to_tell": 3}, "mean_difference": 0.667, "mean_absolute_difference_as_percent_of_the_mean_size": null, "mean_absolute_difference_in_changes_between_members_as_percent_of_their_mean_size": null}, "HSE06 against r²SCAN": {"on_each_member's_sign": {"agree": 0, "disagree": 0, "too_close_to_tell": 2}, "on_each_pair's_order": {"agree": 0, "disagree": 0, "too_close_to_tell": 1}, "mean_difference": -1.0, "mean_absolute_difference_as_percent_of_the_mean_size": null, "mean_absolute_difference_in_changes_between_members_as_percent_of_their_mean_size": null}}}, {"quantity": "the rise of the vertical absorption edge with holes, at the undoped lattice, in eV", "methods_and_checks": ["Plane-wave PAW calculations in VASP 6.6.1 (our patched build) of ordered supercells with the undoped lattice, on r²SCAN's structures (with rVV10 in a layered host), with no spin–orbit coupling. Our own script unfolds their bands onto the host's. None of these functionals has the carriers' dynamical screening, which narrows a real doped crystal's gap, and only the hybrid has part of their exchange. The rise of the absorption edge, or of the Fermi level over the valence edge, missed our check: for 10 donors in oxides and GaN, HSE06's was always above the measured one, by a median of 0.24 eV, or 82%, and the meta-GGAs' by 0.23 to 0.29 eV. It had the right order in 39 of the 41 pairs of one lab's samples that differ by over 0.05 eV."], "members": [{"member": "1.56% of the In sites (2.8×10²⁰ cm⁻³)", "r²SCAN": 0.174, "TASK": 0.161, "LAK": 0.143}, {"member": "3.12% of the In sites (5.6×10²⁰ cm⁻³)", "HSE06": 0.276, "r²SCAN": 0.278, "TASK": 0.257, "LAK": 0.23}, {"member": "6.25% of the In sites (1.1×10²¹ cm⁻³)", "HSE06": 0.414, "r²SCAN": 0.413, "TASK": 0.379, "LAK": 0.338}], "agreement": {"margin": 0.03, "all methods": {"on_each_member's_sign": {"agree": 3, "disagree": 0}, "on_each_pair's_order": {"agree": 3, "disagree": 0}}, "TASK against r²SCAN": {"on_each_member's_sign": {"agree": 3, "disagree": 0}, "on_each_pair's_order": {"agree": 3, "disagree": 0}, "mean_difference": -0.0227, "mean_absolute_difference_as_percent_of_the_mean_size": 7.9, "mean_absolute_difference_in_changes_between_members_as_percent_of_their_mean_size": 8.8}, "LAK against r²SCAN": {"on_each_member's_sign": {"agree": 3, "disagree": 0}, "on_each_pair's_order": {"agree": 3, "disagree": 0}, "mean_difference": -0.0513, "mean_absolute_difference_as_percent_of_the_mean_size": 17.8, "mean_absolute_difference_in_changes_between_members_as_percent_of_their_mean_size": 18.4}, "HSE06 against r²SCAN": {"on_each_member's_sign": {"agree": 2, "disagree": 0}, "on_each_pair's_order": {"agree": 1, "disagree": 0}, "mean_difference": -0.0005, "mean_absolute_difference_as_percent_of_the_mean_size": 0.4, "mean_absolute_difference_in_changes_between_members_as_percent_of_their_mean_size": 2.2}}}, {"quantity": "the lattice's mean linear strain over the dopants' density, in Å³", "methods_and_checks": ["r²SCAN in VASP 6.6.1 (our patched build): the stress of an ordered supercell, relaxed at the undoped lattice, over the host's stiffness. Against measured lattices, for 17 dopants in Si, Ge, diamond, GaAs, GaSb and two oxides, the median error in the strain over the dopants' density was 0.25 Å³, or 9%, with every sign right, which passed our check. In those oxides, Nb's in SrTiO₃ was 1% too large, and Sn's in In₂O₃ 37% too small. It has no layered host."], "members": [{"member": "1.56% of the In sites (2.8×10²⁰ cm⁻³)", "r²SCAN": -0.33}, {"member": "3.12% of the In sites (5.6×10²⁰ cm⁻³)", "r²SCAN": -0.29}, {"member": "6.25% of the In sites (1.1×10²¹ cm⁻³)", "r²SCAN": -0.32}]}]}